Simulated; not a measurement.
{"formula": "C7H6O4N3S2Cl", "space_group": "P1", "property": "band gap", "method": {"name": "HSE06, without phonons or spin–orbit coupling, but for the values that name the coupling", "program": "dft", "known_error": "In our tests on crystals of molecules or rare-gas atoms, HSE06's gap was 2 to 4.6 eV narrower than our G₀W₀'s and 3.8 narrower than one measured band gap, though 0.3 above one edge of absorption."}, "notes": ["Coordinates of k are in the reciprocal axes of the conventional cell."], "values": {"band_gap_eV": 4.47, "gap_type": "indirect", "valence_top_at": "zone-boundary point k = (0, 0.5, 0)", "conduction_bottom_at": "zone-boundary point k = (0.5, 0, 0.5)", "least_direct_gap_eV": 4.52, "least_direct_gap_at": "zone-boundary point k = (0.5, 0.5, 0)", "band_gap_with_spin_orbit_eV": 4.47}, "structure": {"cell": {"a": 4.83, "b": 6.29, "c": 8.825, "alpha": 74.73, "beta": 84.07, "gamma": 80.82}, "sites": [["C", "1a", 0, 0, 0], ["C", "1a", 0.0694, 0.141, 0.8571], ["C", "1a", 0.1489, 0.7853, 0.0483], ["C", "1a", 0.289, 0.0697, 0.7587], ["C", "1a", 0.3702, 0.7164, 0.9514], ["C", "1a", 0.4387, 0.8566, 0.807], ["C", "1a", 0.5861, 0.1653, 0.5221], ["H", "1a", 0.0386, 0.8126, 0.3957], ["H", "1a", 0.26, 0.3701, 0.5893], ["H", "1a", 0.3742, 0.6904, 0.3608], ["H", "1a", 0.4848, 0.5506, 0.9882], ["H", "1a", 0.6304, 0.3015, 0.4222], ["H", "1a", 0.9589, 0.3083, 0.8228], ["O", "1a", 0.2361, 0.3855, 0.2257], ["O", "1a", 0.5713, 0.6163, 0.6038], ["O", "1a", 0.7652, 0.6024, 0.249], ["O", "1a", 0.9442, 0.6606, 0.7551], ["N", "1a", 0.1648, 0.6782, 0.3699], ["N", "1a", 0.3603, 0.211, 0.6164], ["N", "1a", 0.7545, 0.9785, 0.5402], ["S", "1a", 0.066, 0.5938, 0.2279], ["S", "1a", 0.6905, 0.7585, 0.6763], ["Cl", "1a", 0.7279, 0.1025, 0.1149]], "relaxed_in": "r²SCAN+rVV10", "starting_structure": "a measured one from the Crystallography Open Database"}, "ground_state": {"method": "r²SCAN+rVV10", "program": "dft", "energy_above_hull_meV_per_atom": 282, "band_gap_eV": 3.68, "magnetic_order": "none"}, "notes_on_the_results": {"notes": ["Spin–orbit coupling doesn't change the gap in r²SCAN on this structure, and so is taken not to change HSE06's."]}, "run_times": {"this_property": ["HSE06 single point with band energies (23 atoms, 24 k-points, bands at 5 k-points): 19 s on 16 vCPUs (AMD EPYC).", "r²SCAN single point (23 atoms, 48 k-points): 21 s on 4 vCPUs (AMD EPYC).", "r²SCAN single point (23 atoms, 160 k-points): 17 s on 16 vCPUs (AMD EPYC).", "r²SCAN single point with band energies, 3 runs (23 atoms, 48 k-points): from 8 s (bands at 15 k-points) to 14 s (bands at 154 k-points) on 16 vCPUs (AMD EPYC), summing to 34 s.", "r²SCAN+SOC single point with band energies (23 atoms, 48 k-points, with a search for the band edges over many further k-points): 48 s on 16 vCPUs (AMD EPYC).", "Together these used 33 vCPU-minutes.", "Of these, the runs added for a study of the band edges with spin–orbit coupling (methods run: r²SCAN, r²SCAN+SOC) used 28 vCPU-minutes.", "A calculation may also rest on runs that weren't added for it."]}}